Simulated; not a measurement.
{"material": "amorphous SiO₂/largely crystalline HfO₂ with an oxide layer of 75% Dy and 25% Zr", "family": "dipole layers between amorphous silica and largely crystalline hafnia", "design": {"dopant": "Dy", "codopant": "Zr", "share": 25}, "added_cations_1e14_per_cm2": {"Dy": 5.44, "Zr": 1.81}, "method": "Learned potentials made this structure. NEP89 quenched the two films, and PET-MAD relaxed them, and then, with every mass set to 25 u, melted the middle of the stack at 5000 K, held it at 3200 K for 4.5 ps, cooled it to 1400 K in 9 ps and then to 100 K, and relaxed it. r²SCAN in our DFT code at 500 eV (PAW, Γ point, dipole correction) then relaxed it for up to 12 steps, towards 0.12 eV/Å. Atoms tagged 0 stayed where the potentials put them, and those tagged 2 moved as one body. The undoped stacks' and crystalline oxides' values were calculated beforehand in our DFT code, with the same PAW files. A threshold shift is the vacuum step of a blank, which is the same stack with a layer of HfO₂, less this stack's. The learned potential is poor for open 4f shells, so it melted Y in place of Dy, and only the DFT relaxation tells the two apart. There Dy is trivalent, with its 4f electrons held in the core, so their levels are left out of the gap.", "check_against_measurements": "This method missed its check: for six elements, differences between mean shifts were 0.32 V off, where 0.25 was allowed and predicting no change gives 0.44. That supports a large change's direction, and not its size. The other quantities are unchecked. Measured with Dy alone, in other stacks: about −0.25 V from a 1 nm cap, of which an unknown share reached the interface (Van Elshocht et al., Journal of Vacuum Science and Technology B 27, 209, 2009). No measured shift was compared for Zr.", "limits": "There is no silicon channel, gate metal or fixed charge, and the layer was put at the interface by hand. The potentials have no explicit long-range electrostatics. PET-MAD's energies favour large dipoles more than r²SCAN's do, so it probably exaggerates differences between layers. The slab's free faces can set its gap. The melt's height is fixed by an assumed volume for each oxide, which the added thickness mostly repeats.", "note": "This is one small glass. Its step scatters from glass to glass by 0.6 to 1.2 V, depending on the layer, so only the mean of many is a prediction. A state's shares are as our DFT code divides it among the atoms, and another division would give other shares.", "caution": "Some of these results are doubtful; see the notes after them.", "zero_of_the_shifts": "The blank only adds HfO₂ to HfO₂, which should shift nothing, yet its vacuum step lies 0.26 ± 0.05 V from that of the stack with no layer, for an unknown cause. So the zero of these shifts is unsure by about that much, and those from the blank were mostly more negative than the measured ones.", "threshold_shift_of_all_cells_V": {"mean": -0.361, "standard_error": 0.074, "cells": 127, "mean_from_the_stack_with_no_layer": -0.1}, "r2SCAN": {"vacuum_step_hafnia_less_silica_eV": -0.822, "slab_gap_eV": 4.082, "highest_filled_state_shares": {"O": 0.95, "Si": 0.0, "Hf": 0.04, "Dy": 0.01, "Zr": 0.0}, "lowest_empty_state_shares": {"O": 0.39, "Si": 0.01, "Hf": 0.04, "Dy": 0.13, "Zr": 0.44}, "threshold_shift_V": -0.574, "largest_force_left_eV_per_angstrom": 0.099, "dopants": {"Dy": {"effective_coordination_number": 4.93, "oxygen_bond_angstrom": 2.248, "share_of_its_oxygens_on_Si": 0.37, "share_of_its_oxygens_on_Hf": 0.67}, "Zr": {"effective_coordination_number": 5.17, "oxygen_bond_angstrom": 2.108, "share_of_its_oxygens_on_Si": 0.27, "share_of_its_oxygens_on_Hf": 0.64}}, "Si_O_Si_bridges": 43, "oxygens_on_one_Si": 10, "O_O_bonds": 0}, "structure_from_the_learned_potentials": {"cell_angstrom": [10.5, 10.5, 29.0], "elements": "O O Si O Si O O O O O Si Si O O O O O O O Si O O Si O O O O O Si O O O O Si O Si O Si O O Si O O O Si O O O Si O Si Si Si Si Si O O O O O O O O O Si Si Si Si O Si O Si O O O Hf O O O O O O O Hf Hf O O O O O Hf Hf O O O O O O Hf Hf O O Hf O Hf O O Hf Hf O Hf Hf O O Hf O Hf O O Hf O O O O O O Hf O Hf O O Hf O O O Hf O Hf Hf O O Hf Hf O Dy O O O O O O O Dy O Dy Dy O O O O Zr Dy O Dy Zr", "tags": "111011001000011111000100110010101011101010011011010000000011000001111111212212121112222111212211112111111221122112221222212122221122111211222112111111111111111111111", "positions_angstrom": [[1.278, 2.968, 15.458], [10.21, 3.92, 9.079], [1.899, 0.583, 9.325], [2.556, 7.418, 8.561], [10.385, 2.751, 10.202], [5.398, 10.042, 14.229], [2.048, 0.667, 7.734], [3.734, 3.728, 5.8], [1.619, 9.542, 9.694], [0.396, 8.59, 7.516], [4.088, 7.032, 8.21], [5.14, 9.681, 6.681], [4.251, 5.845, 7.123], [9.36, 0.744, 14.862], [3.175, 1.077, 10.184], [3.899, 3.635, 14.816], [0.17, 7.459, 9.825], [2.348, 5.348, 12.398], [7.866, 5.01, 7.411], [4.957, 4.532, 6.485], [5.914, 10.472, 7.883], [8.035, 0.081, 9.391], [1.022, 4.642, 8.374], [4.654, 8.32, 7.42], [6.398, 1.968, 10.439], [6.478, 8.57, 9.894], [7.579, 8.41, 7.712], [7.849, 2.363, 8.15], [2.879, 2.748, 15.737], [9.134, 9.117, 5.639], [6.881, 3.493, 12.678], [1.551, 3.405, 7.462], [6.996, 4.593, 9.675], [1.189, 8.236, 8.864], [8.569, 7.536, 11.386], [10.183, 7.322, 11.35], [6.415, 6.341, 11.507], [7.139, 3.821, 8.23], [4.7, 7.678, 13.67], [9.204, 5.132, 5.268], [1.281, 4.893, 11.328], [6.347, 9.361, 5.606], [3.873, 10.435, 6.008], [1.811, 5.091, 9.738], [7.013, 7.868, 11.229], [7.524, 7.031, 5.525], [4.919, 4.166, 11.097], [0.589, 1.438, 9.646], [2.306, 0.413, 6.15], [4.626, 1.865, 12.289], [7.704, 5.474, 5.863], [7.001, 9.549, 8.706], [0.225, 5.644, 5.656], [2.143, 3.384, 5.92], [7.676, 8.526, 6.086], [5.615, 3.677, 7.701], [6.231, 4.824, 5.456], [2.024, 1.841, 5.417], [4.844, 6.396, 9.502], [8.912, 2.278, 10.645], [0.423, 7.21, 5.2], [0.58, 5.734, 7.25], [1.295, 9.807, 5.484], [1.266, 4.502, 5.091], [0.193, 8.676, 5.924], [5.048, 9.138, 12.975], [5.726, 5.35, 10.364], [7.785, 1.655, 9.67], [10.336, 5.701, 11.643], [5.763, 2.853, 11.688], [4.066, 9.789, 11.901], [3.454, 0.831, 11.786], [9.196, 6.922, 22.074], [2.208, 10.196, 18.03], [7.447, 9.675, 23.848], [5.699, 8.386, 23.468], [7.63, 3.026, 19.737], [2.201, 4.402, 21.884], [3.703, 0.405, 20.271], [3.95, 1.992, 23.907], [6.301, 2.056, 15.717], [0.278, 2.956, 19.12], [5.86, 4.252, 17.818], [9.203, 3.143, 23.472], [0.448, 0.558, 22.374], [5.704, 4.394, 21.888], [0.452, 1.992, 23.901], [8.899, 3.018, 16.562], [0.625, 0.358, 20.226], [6.364, 5.553, 14.685], [9.197, 8.387, 23.466], [9.263, 9.939, 19.744], [3.944, 9.676, 23.842], [7.448, 7.234, 23.895], [0.066, 7.689, 16.907], [3.185, 1.17, 15.483], [5.373, 0.799, 17.982], [1.568, 5.136, 17.616], [7.448, 5.803, 22.368], [10.348, 4.291, 16.414], [7.486, 0.322, 20.285], [1.217, 9.422, 15.241], [5.584, 10.41, 19.676], [9.461, 5.314, 18.004], [6.361, 7.104, 19.093], [3.946, 7.236, 23.894], [3.948, 4.432, 23.84], [2.092, 9.277, 19.742], [8.197, 1.178, 16.278], [0.444, 9.677, 23.839], [3.947, 5.805, 22.368], [0.524, 6.623, 18.61], [7.333, 5.628, 20.185], [7.452, 1.99, 23.909], [3.949, 0.558, 22.38], [0.45, 4.433, 23.836], [3.555, 4.985, 18.104], [5.702, 9.645, 21.89], [2.199, 6.925, 22.07], [5.703, 3.14, 23.475], [2.201, 1.672, 22.086], [2.421, 7.543, 18.518], [5.698, 6.918, 22.078], [9.069, 0.061, 17.818], [2.196, 9.648, 21.884], [9.201, 4.397, 21.885], [2.201, 3.144, 23.47], [5.702, 1.669, 22.093], [5.038, 0.354, 16.073], [0.243, 5.615, 20.291], [9.199, 1.673, 22.088], [7.45, 0.555, 22.381], [2.104, 6.955, 15.26], [4.305, 8.901, 16.294], [8.057, 8.325, 19.182], [2.197, 8.388, 23.464], [6.655, 7.197, 17.133], [5.92, 3.98, 19.818], [0.448, 5.807, 22.362], [7.453, 4.431, 23.843], [9.192, 9.648, 21.888], [9.332, 4.102, 19.712], [2.366, 8.542, 16.595], [0.449, 7.237, 23.89], [2.233, 2.021, 19.26], [4.257, 5.613, 16.371], [5.102, 8.59, 19.336], [4.726, 5.876, 19.569], [6.95, 9.826, 16.198], [6.554, 8.831, 12.409], [3.932, 3.427, 19.627], [2.118, 0.942, 12.628], [0.996, 0.832, 14.402], [8.142, 7.722, 14.849], [0.1, 7.516, 14.577], [7.977, 5.244, 13.283], [0.249, 8.424, 19.664], [0.335, 8.143, 12.528], [0.748, 3.35, 11.44], [3.199, 3.048, 17.292], [6.187, 7.925, 15.289], [8.556, 8.493, 17.028], [9.747, 5.276, 14.793], [3.502, 5.851, 14.132], [5.702, 4.063, 15.881]]}, "structure_after_r2SCAN": {"cell_angstrom": [10.5, 10.5, 29.0], "elements": "O O Si O Si O O O O O Si Si O O O O O O O Si O O Si O O O O O Si O O O O Si O Si O Si O O Si O O O Si O O O Si O Si Si Si Si Si O O O O O O O O O Si Si Si Si O Si O Si O O O Hf O O O O O O O Hf Hf O O O O O Hf Hf O O O O O O Hf Hf O O Hf O Hf O O Hf Hf O Hf Hf O O Hf O Hf O O Hf O O O O O O Hf O Hf O O Hf O O O Hf O Hf Hf O O Hf Hf O Dy O O O O O O O Dy O Dy Dy O O O O Zr Dy O Dy Zr", "tags": "111011001000011111000100110010101011101010011011010000000011000001111111212212121112222111212211112111111221122112221222212122221122111211222112111111111111111111111", "positions_angstrom": [[1.089, 2.936, 15.391], [10.195, 3.915, 9.05], [1.871, 0.59, 9.32], [2.556, 7.418, 8.561], [10.353, 2.755, 10.184], [5.256, 10.002, 14.183], [2.048, 0.667, 7.734], [3.734, 3.728, 5.8], [1.604, 9.549, 9.692], [0.396, 8.59, 7.516], [4.088, 7.032, 8.21], [5.14, 9.681, 6.681], [4.251, 5.845, 7.123], [9.168, 0.75, 14.77], [3.142, 1.123, 10.155], [3.719, 3.602, 14.775], [0.174, 7.442, 9.803], [2.249, 5.363, 12.403], [7.866, 5.01, 7.411], [4.957, 4.532, 6.485], [5.914, 10.472, 7.883], [8.029, 0.076, 9.402], [1.022, 4.642, 8.374], [4.654, 8.32, 7.42], [6.373, 1.959, 10.432], [6.402, 8.588, 9.867], [7.579, 8.41, 7.712], [7.849, 2.363, 8.15], [2.686, 2.711, 15.676], [9.134, 9.117, 5.639], [6.809, 3.477, 12.691], [1.551, 3.405, 7.462], [6.998, 4.588, 9.671], [1.189, 8.236, 8.864], [8.529, 7.66, 11.259], [10.122, 7.356, 11.308], [6.431, 6.33, 11.493], [7.139, 3.821, 8.23], [4.558, 7.66, 13.594], [9.204, 5.132, 5.268], [1.194, 4.918, 11.324], [6.347, 9.361, 5.606], [3.873, 10.435, 6.008], [1.776, 5.098, 9.748], [6.96, 7.886, 11.194], [7.524, 7.031, 5.525], [4.898, 4.154, 11.062], [0.555, 1.439, 9.632], [2.306, 0.413, 6.15], [4.578, 1.852, 12.27], [7.704, 5.474, 5.863], [7.001, 9.549, 8.706], [0.225, 5.644, 5.656], [2.143, 3.384, 5.92], [7.676, 8.526, 6.086], [5.615, 3.677, 7.701], [6.231, 4.824, 5.456], [2.024, 1.841, 5.417], [4.846, 6.388, 9.499], [8.886, 2.278, 10.64], [0.423, 7.21, 5.2], [0.58, 5.734, 7.25], [1.295, 9.807, 5.484], [1.266, 4.502, 5.091], [0.193, 8.676, 5.924], [4.928, 9.114, 12.912], [5.726, 5.338, 10.358], [7.763, 1.651, 9.67], [10.252, 5.736, 11.617], [5.719, 2.837, 11.678], [3.979, 9.79, 11.828], [3.392, 0.844, 11.756], [8.99, 6.932, 22.013], [2.004, 10.222, 17.986], [7.24, 9.685, 23.787], [5.493, 8.396, 23.407], [7.443, 3.028, 19.702], [1.994, 4.412, 21.823], [3.496, 0.388, 20.213], [3.744, 2.002, 23.846], [6.112, 2.021, 15.677], [0.078, 2.987, 19.036], [5.667, 4.193, 17.772], [8.996, 3.153, 23.411], [0.242, 0.568, 22.313], [5.498, 4.404, 21.826], [0.246, 2.002, 23.84], [8.73, 2.999, 16.509], [0.414, 0.369, 20.163], [6.154, 5.541, 14.657], [8.991, 8.397, 23.406], [9.045, 9.942, 19.684], [3.737, 9.686, 23.781], [7.241, 7.244, 23.834], [-0.097, 7.706, 16.842], [3.002, 1.137, 15.419], [5.154, 0.746, 17.931], [1.373, 5.133, 17.555], [7.242, 5.813, 22.307], [10.177, 4.27, 16.386], [7.271, 0.316, 20.222], [1.022, 9.438, 15.188], [5.372, 10.37, 19.633], [9.268, 5.331, 17.937], [6.167, 7.082, 19.017], [3.739, 7.246, 23.833], [3.742, 4.441, 23.779], [1.864, 9.292, 19.697], [8.021, 1.162, 16.197], [0.238, 9.687, 23.778], [3.74, 5.815, 22.307], [0.33, 6.632, 18.551], [7.138, 5.62, 20.121], [7.246, 2.0, 23.848], [3.743, 0.568, 22.319], [0.244, 4.443, 23.774], [3.346, 4.932, 18.066], [5.496, 9.655, 21.828], [1.993, 6.934, 22.009], [5.496, 3.15, 23.414], [1.995, 1.682, 22.025], [2.213, 7.569, 18.475], [5.492, 6.928, 22.017], [8.873, 0.041, 17.74], [1.99, 9.658, 21.823], [8.994, 4.407, 21.824], [1.995, 3.154, 23.409], [5.495, 1.679, 22.032], [4.85, 0.332, 16.022], [0.044, 5.63, 20.23], [8.993, 1.683, 22.027], [7.244, 0.565, 22.32], [1.951, 6.979, 15.218], [4.115, 8.887, 16.233], [7.841, 8.32, 19.116], [1.991, 8.398, 23.402], [6.469, 7.187, 17.066], [5.721, 3.959, 19.778], [0.241, 5.817, 22.301], [7.247, 4.441, 23.782], [8.986, 9.658, 21.827], [9.128, 4.122, 19.656], [2.171, 8.57, 16.559], [0.242, 7.247, 23.829], [2.033, 1.98, 19.179], [4.054, 5.552, 16.347], [4.909, 8.555, 19.286], [4.53, 5.844, 19.498], [6.775, 9.807, 16.139], [6.447, 8.807, 12.383], [3.738, 3.377, 19.582], [2.047, 0.956, 12.578], [0.81, 0.819, 14.295], [7.98, 7.687, 14.781], [-0.042, 7.518, 14.531], [7.827, 5.271, 13.343], [0.025, 8.432, 19.59], [0.243, 8.185, 12.496], [0.679, 3.372, 11.434], [2.979, 3.004, 17.24], [6.03, 7.938, 15.228], [8.374, 8.473, 16.975], [9.604, 5.282, 14.774], [3.375, 5.855, 14.144], [5.519, 4.028, 15.845]]}, "notes_on_the_results": {"known_limit": "Where our DFT code holds a lanthanide's 4f shell in the core, it uses pslibrary's PAW files with an added f projector. That projector was set by agreement with VASP, so a repeat in VASP isn't wholly independent. "}, "run_times": ["melt and quench of 2 cells with the learned potential PET-MAD, 64 runs (165 atoms): 3,005 to 5,240 s each on 4 vCPUs (AMD EPYC).", "r²SCAN relaxation in our DFT code, 128 runs (165 atoms): 149 to 958 s each on 16 vCPUs (AMD EPYC, Intel Xeon).", "HSE06 single point in our DFT code, 4 runs (165 atoms): 611 to 1,019 s each on 16 vCPUs (AMD EPYC, Intel Xeon)."]}